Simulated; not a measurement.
{"formula": "Pd8ZnSe2", "space_group": "Cm", "property": "Bader charges", "method": {"name": "r²SCAN, with Bader's analysis of the density", "program": "our DFT code", "known_error": "In our tests on over 100 crystals, our DFT code's and VASP's mean charges of an element differed by 0.01 e in the median, and by about 0.3 e at most, in perchlorates, where our DFT code's match a calculation with all the electrons."}, "notes": ["Sites are numbered by element in the order of the structure's list, and are given only where an element's atoms differ by 0.05 e or more.", "A Bader charge is not an oxidation state: in a salt it's usually smaller, and in an alloy it also counts how the atoms share the space.", "Our own script averages the atoms' charges, and gives any maximum of the density on a bond between two like atoms of a non-metal or metalloid to those atoms.", "Electrons between the atoms, as in an electride, count as an atom's unless the density has a maximum there."], "structure": {"cell": {"a": 7.112, "b": 12.616, "c": 4.689, "beta": 125.09}, "sites": [["Pd", "2a", 0, 0, 0], ["Pd", "2a", 0.244, 0, 0.7281], ["Pd", "4b", 0.1144, 0.3865, 0.7743], ["Pd", "4b", 0.3936, 0.1961, 0.0682], ["Pd", "4b", 0.4034, 0.3367, 0.5446], ["Zn", "2a", 0.6372, 0, 0.3049], ["Se", "4b", 0.1928, 0.1613, 0.3738]], "relaxed_in": "r²SCAN", "starting_structure": "a calculated one from the Alexandria database"}, "values": {"mean_charges_e": {"Pd": -0.05, "Zn": 0.54, "Se": -0.08}, "charges_of_unlike_sites_e": {"Pd1": -0.03, "Pd2": -0.09, "Pd3": -0.1, "Pd4": 0.01, "Pd5": -0.04}, "mean_basin_volumes_Å3": {"Pd": 16.1, "Zn": 12.0, "Se": 15.6}}, "ground_state": {"method": "r²SCAN", "program": "our DFT code", "energy_above_hull_meV_per_atom": 67, "magnetic_order": "none"}, "run_times": {"this_property": ["Our DFT code, r²SCAN single point with Bader charges (11 atoms, 528 k-points): 25 s on 16 vCPUs (AMD EPYC)."]}}